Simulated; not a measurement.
{"formula": "Rh2Te2IBr", "space_group": "Cm", "property": "spin–orbit splittings at the band edges", "method": {"name": "r²SCAN with spin–orbit coupling", "program": "dft", "known_error": "In our tests on 11 semiconductors with no atom heavier than tellurium, r²SCAN's split-off energies were typically 5% under the measured ones (in Carrier and Wei, arXiv:cond-mat/0403409), while its gaps are usually too narrow, and its spin splittings have had only one test against measurement (Sakano et al., arXiv:1205.3005)."}, "notes": ["The bands, and so the gap, were made self-consistent with spin–orbit coupling, with no atom moved.", "Coordinates of k are in the reciprocal axes of the conventional cell.", "The remaining notes are on the crystal's structure and ground state.", "With spin–orbit coupling a gap in r²SCAN+rVV10 is usually too narrow, so it needn't be nearer the real one than the gap without."], "caution": "Some of these results are doubtful; see the notes after them.", "values": {"r²SCAN_gap_without_the_coupling_eV": 0.66, "r²SCAN_gap_with_the_coupling_eV": 0.55, "valence_top_at": "zone-boundary point k = (0, 0, 0.5)", "conduction_bottom_at": "near k = (1.02, 0.26, −0.3)", "valence_spin_splitting_meV": 0, "valence_spin_splitting_coefficient_α_eV_Å": 0.12, "conduction_spin_splitting_meV": 13}, "structure": {"cell": {"a": 14.212, "b": 3.803, "c": 6.88, "beta": 121.04}, "sites": [["Rh", "2a", 0, 0, 0], ["Rh", "2a", 0.5003, 0, 0.4924], ["Te", "2a", 0.1064, 0, 0.4357], ["Te", "2a", 0.3904, 0, 0.051], ["I", "2a", 0.6288, 0, 0.9579], ["Br", "2a", 0.8819, 0, 0.5456]], "relaxed_in": "r²SCAN+rVV10", "starting_structure": "a calculated one from the Open Quantum Materials Database"}, "ground_state": {"method": "r²SCAN+rVV10", "program": "dft", "energy_above_hull_meV_per_atom": 9, "magnetic_order": "none"}, "notes_on_the_results": {"notes": ["r²SCAN's gap with the coupling, 0.55 eV, is well under HSE06's with spin–orbit coupling, 1.05, which can make the spin splittings many times too large.", "Without the coupling, neither edge is a threefold level that lies clear of the other bands, so no split-off energy is given.", "Spins at the valence edge: the band's two branches lie within 1 meV of each other. Near the zone-boundary point k = (0, 0, 0.5) they part by 2αk, with a linear coefficient α of 0.12 eV Å roughly along [0 0 1], 0.06 along [0 1 0], and next to nothing at right angles to both. The spins circle round the point at right angles to k, in Rashba's pattern. Their component along any one axis makes up at most 77% of their squared length, with each direction of k weighted by its splitting squared. Rashba's pattern makes up 90% of the spins' squared length, with the same weights.", "Spins at the conduction edge: the band's two branches lie 13 meV apart. The edge is a valley away from the k-points at which time reversal makes them meet, so it has no linear coefficient. Of such points the band comes nearest to the edge at the zone-boundary point k = (0, 0, 0.5), 43 meV higher, near which its branches part by 2αk, with α of 0.09 eV Å roughly along [1 0 −3], 0.08 along [0 1 0], and next to nothing at right angles to both.", "The remaining notes are on the crystal's structure and ground state.", "In our tests on compounds of Rh, Ir, Pd, Pt or Au with oxygen or a halogen, so narrow a gap in r²SCAN+rVV10 was typically 45 to 65% narrower than HSE06's, which may itself be too wide."]}, "run_times": {"this_property": ["r²SCAN single point, 2 runs (6 atoms): 9 s (60 k-points) and 20 s (240 k-points) on 4 vCPUs (AMD EPYC).", "r²SCAN single point with band energies (6 atoms, 144 k-points, bands at 215 k-points): 12 s on 16 vCPUs (AMD EPYC).", "r²SCAN single point with band energies (6 atoms, 144 k-points, bands at 22 k-points): 15 s on 4 vCPUs (AMD EPYC).", "r²SCAN+SOC single point with band energies (6 atoms, 96 k-points, with a search for the band edges over many further k-points): 16 s on 16 vCPUs (AMD EPYC).", "Together these used 10 vCPU-minutes."]}}